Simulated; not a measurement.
{"formula": "Bi3ScS6", "space_group": "P2_1/m", "property": "lattice thermal conductivity", "of": {"temperature_K": 300}, "method": {"name": "the phonons' Boltzmann equation with three-phonon, four-phonon and isotope scattering, and wave-like tunnelling between branches, on forces from r²SCAN+rVV10", "program": "The DFT code, phono3py 4.13 and FourPhonon 1.3, with our own scripts for the force constants", "known_error": "In our test of r²SCAN near 300 K on 7 crystals with such strongly damped phonons, it was typically a factor of 1.4 from the measured value, and mostly too low."}, "notes": ["The crystal is taken as perfectly ordered, and any mixing of its elements on one kind of site, as in a solid solution, would usually lower the conductivity, and greatly if their masses differ widely.", "The conductivity is a mean over directions, for the perfect lattice as it is at 0 K, whether or not that survives to this temperature.", "The force constants were fitted to the forces in 70 randomly displaced supercells, with Born charges found by perturbation theory with r²SCAN.", "The strongest bonds set the cubic forces' share, which says little of a loosely held atom.", "The carriers' medians are weighted by the heat that each mode carries, and that of the free path needn't be the product of the other two. These medians follow whichever modes still carry the heat, so more scattering can raise them.", "The carriers' speed along a direction is only its part that way, and the figures that name no direction are of the mean.", "Branches are counted from the lowest at each wavevector.", "The phonons' mesh has 325 wavevectors, and a listed mode's share of the heat is that of all its equivalent wavevectors together. The modes nearest Γ also stand for the longer waves that the mesh misses, so their shares, and those of the lowest frequencies, depend on the mesh.", "Tunnelling between branches is in the conductivity, and is left out of the shares of the heat and of the medians.", "An element's sites are numbered in the order in which the structure lists them.", "Wavevectors q are in the reciprocal axes of the conventional cell.", "The vibrations are calculated without spin–orbit coupling, which can shift them with such heavy atoms.", "The remaining notes are on the crystal's structure and ground state.", "Without spin–orbit coupling, the gap in r²SCAN+rVV10 of a compound of Pb, Bi or Po can be far wider than the real one, as it is in PbTe and Bi₂Te₃.", "With spin–orbit coupling a gap in r²SCAN+rVV10 is usually too narrow, so it needn't be nearer the real one than the gap without."], "caution": "Some of these results are doubtful; see the notes after them.", "structure": {"cell": {"a": 11.272, "b": 3.857, "c": 11.419, "beta": 103.52}, "sites": [["Bi", "2e", 0.088, 0.25, 0.1649], ["Bi", "2e", 0.3464, 0.25, 0.9143], ["Bi", "2e", 0.8039, 0.25, 0.5087], ["Sc", "2e", 0.4669, 0.25, 0.3221], ["S", "2e", 0.0372, 0.25, 0.3814], ["S", "2e", 0.0751, 0.25, 0.8961], ["S", "2e", 0.4037, 0.25, 0.5437], ["S", "2e", 0.5658, 0.25, 0.8749], ["S", "2e", 0.6855, 0.25, 0.2462], ["S", "2e", 0.7151, 0.25, 0.7014]], "relaxed_in": "r²SCAN+rVV10", "starting_structure": "a calculated one from the Alexandria database"}, "values": {"conductivity_W_per_m_K": 0.85, "conductivity_by_axis_W_per_m_K": {"a": 0.55, "b": 1.3, "c": 0.69}, "principal_conductivities_W_per_m_K": [0.55, 0.7, 1.3], "isotopically_pure_conductivity_W_per_m_K": 0.85, "conductivity_in_100_nm_grains_W_per_m_K": 0.79, "conductivity_by_axis_within_one_100_nm_grain_W_per_m_K": {"a": 0.49, "b": 1.2, "c": 0.63}, "frequency_below_which_heat_is_carried_in_100_nm_grains_cm-1": {"50%": 44, "90%": 167}, "percent_of_heat_by_the_lowest_three_branches_in_100_nm_grains": 33, "lattice_thermal_diffusivity_mm2_per_s": 0.53, "isochoric_heat_capacity_MJ_per_m3_K": 1.61, "heat_carriers": {"median_free_path_nm": 4.5, "median_speed_km_per_s": 1.5, "median_lifetime_ps": 3.3, "percent_of_heat_capacity_that_carries_half_the_heat": 2.5}, "heat_carriers_along_the_best_direction": {"median_speed_km_per_s": 1.2, "median_lifetime_ps": 2.7, "percent_of_heat_capacity_that_carries_half_the_heat": 2.8}, "heat_carriers_along_the_worst_direction": {"median_speed_km_per_s": 1.2, "median_lifetime_ps": 6.6, "percent_of_heat_capacity_that_carries_half_the_heat": 0.2}, "frequency_below_which_heat_is_carried_cm-1": {"50%": 39, "90%": 156}, "percent_of_heat_by_frequency_cm-1": {"0 to 25": 30, "25 to 50": 31, "50 to 75": 20, "75 to 100": 6, "100 to 125": 1, "125 to 150": 3, "150 to 175": 2, "175 to 200": 2, "200 to 225": 1, "225 to 250": 2, "over 250": 4}, "percent_of_heat_by_branch": {"1": 12, "2": 17, "3": 7, "4": 14, "5": 5, "6": 4, "7 to 60": 43}, "modes_that_carry_the_most_heat": [{"branch": 4, "at": "q = (1/5, 0, 0)", "equivalent_wavevectors": 2, "frequency_cm-1": 18, "speed_km_per_s": 2.9, "lifetime_ps": 20, "percent_of_heat": 3.1}, {"branch": 4, "at": "q = (1/5, 0, −1/5)", "equivalent_wavevectors": 2, "frequency_cm-1": 24, "speed_km_per_s": 2.7, "lifetime_ps": 20, "percent_of_heat": 2.8}, {"branch": 2, "at": "q = (1/5, 0, 0)", "equivalent_wavevectors": 2, "frequency_cm-1": 10, "speed_km_per_s": 2.0, "lifetime_ps": 36, "percent_of_heat": 2.6}, {"branch": 2, "at": "q = (1/5, 1/13, 0)", "equivalent_wavevectors": 4, "frequency_cm-1": 17, "speed_km_per_s": 2.1, "lifetime_ps": 14, "percent_of_heat": 2.0}, {"branch": 4, "at": "q = (1/5, 1/13, 0)", "equivalent_wavevectors": 4, "frequency_cm-1": 30, "speed_km_per_s": 3.1, "lifetime_ps": 6.0, "percent_of_heat": 1.9}, {"branch": 4, "at": "q = (0, 0, 1/5)", "equivalent_wavevectors": 2, "frequency_cm-1": 22, "speed_km_per_s": 3.5, "lifetime_ps": 7.8, "percent_of_heat": 1.7}, {"branch": 2, "at": "q = (0, 1/13, 1/5)", "equivalent_wavevectors": 4, "frequency_cm-1": 18, "speed_km_per_s": 1.9, "lifetime_ps": 12, "percent_of_heat": 1.5}, {"branch": 1, "at": "q = (0, 0, 1/5)", "equivalent_wavevectors": 2, "frequency_cm-1": 8, "speed_km_per_s": 1.6, "lifetime_ps": 34, "percent_of_heat": 1.5}], "heat_capacity_weighted_anharmonic_linewidth_percent_of_frequency": 6.8, "cubic_forces_at_classical_thermal_displacements_percent_of_harmonic": 18, "four_phonon_percent_of_heat_carrying_phonons_scattering": 12, "tunnelling_percent_of_conductivity": 37}, "ground_state": {"method": "r²SCAN+rVV10", "program": "dft", "energy_above_hull_meV_per_atom": 84, "magnetic_order": "none"}, "notes_on_the_results": {"notes": ["The direction of the lowest principal value lies 5° from a.", "The conductivity would be 9% higher without four-phonon scattering, and 3% lower in the relaxation-time approximation.", "Our own correction for the longest sound waves, which phono3py's mesh samples poorly, gives 6% of the conductivity.", "The grains' walls are taken to scatter every phonon. The conductivity in grains includes 0.32 W/(m K) of tunnelling, which was calculated again with the walls' scattering added to the modes' widths. The values by axis within one grain include tunnelling.", "Tunnelling isn't calculated again for the mean values without four-phonon scattering and with one isotope of each element, but is held at 0.32 W/(m K).", "By the fitted force constants, the lowest optical mode at Γ is 12 cm⁻¹, moving the atoms mostly along b, with 79% of its kinetic energy on Bi (48% on Bi2 and 18% on Bi3) and 21% on S; and the lowest mode of the waves that double the cell, at q = (1/2, 0, 0), is 9 cm⁻¹, moving the atoms mostly along b, with 71% of its kinetic energy on Bi (69% on Bi2) and 26% on S (13% on S4 and 10% on S5). Under 40 cm⁻¹ the fit can be off by tens of cm⁻¹, and can hide a weak instability. A mode can be low because its atoms are heavy, so these shares needn't show which atom is held most loosely.", "At 300 K its phonons are strongly damped. Heat then also shifts their frequencies, which is left out, and can change the value by a third or more.", "In its harmonic spectrum, by frozen waves, a mode at Γ or on the zone's boundary is too soft, beside the calculation's noise, to be sure of its frequency or that it's real."]}, "run_times": {"this_property": ["Drawing of randomly displaced supercells: 2 s on 4 vCPUs (AMD EPYC).", "r²SCAN+rVV10 single point, 74 runs: from 15 s (60 atoms, 2×2×2 k-mesh) to 48 s (100 atoms, 2×2×2 k-mesh) on 16 vCPUs, summing to 33 min.", "r²SCAN DFPT permittivity and Born charges with their ground state (20 atoms, 48 k-points, further k-points of its own for the field's response): 80 s on 16 vCPUs (AMD EPYC).", "phono3py and FourPhonon, phonon Boltzmann transport with three-phonon scattering and randomly sampled four-phonon processes, after a fit of force constants to given forces (20 atoms, 325 three-phonon q-points): 5.5 min on 16 vCPUs (Intel Xeon).", "Together these used 11 vCPU-hours."]}}